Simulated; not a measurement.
{"formula": "AuGeAs", "space_group": "C2", "property": "self-trapping of a carrier as a small polaron", "of": {"carrier": "hole"}, "method": {"name": "r²SCAN supercell at one k-point, searched from several distortions in PBEsol, with the carrier's self-interaction avoided by taking its energy from an orbital of the distorted, neutral cell and its forces from a run with a twentieth of it", "program": "VASP 6.6.1, with our DFT code for the permittivities", "known_error": "In 34 cases in oxides and halides, of which only three were free holes, it agreed with measurement on whether a carrier traps itself."}, "notes": ["A starting distortion around a single atom was calculated for As, Au and Ge.", "The values leave out spin–orbit coupling."], "caution": "The crystal's structure or ground state is in some doubt; see the notes after the results.", "values": {"trapping_energy_eV": 0.0}, "structure": {"cell": {"a": 7.51, "b": 6.267, "c": 6.338, "beta": 118.85}, "sites": [["Au", "4c", 0.2486, 0, 0.2468], ["Ge", "4c", 0.1858, 0.3693, 0.0791], ["As", "4c", 0.1853, 0.1255, 0.5851]], "relaxed_in": "r²SCAN", "starting_structure": "a calculated one from the Materials Project"}, "ground_state": {"method": "r²SCAN", "program": "our DFT code", "energy_above_hull_meV_per_atom": 36, "magnetic_order": "none"}, "notes_on_the_results": {"notes": ["The supercell has 48 atoms, and its images lie 9.8 Å apart. In that cell, at one mean-value k-point, away from Γ, VASP relaxed seven starting distortions with PBEsol, in which none bound the hole, and then the likeliest of them with r²SCAN. In r²SCAN, at that k-point, the undistorted cell's highest filled orbital is 40% on As, 35% on Ge and 25% on Au, counting only what lies within spheres about the atoms.", "No self-trapped hole was found. From the likeliest starting structure it spread too far to count as localised in both functionals, even when the forces that it exerts on the atoms were artificially increased. So the trapping energy is given as 0. A large polaron, wider than the cell, isn't ruled out.", "The remaining notes are on the crystal's structure and ground state.", "The crystal lies 36 meV per atom above another structure of this formula, one from our own calculations in space group Cc.", "In r²SCAN, a gap as narrow as this crystal's is often half the real one, or less."]}, "run_times": {"this_property": ["Our DFT code, r²SCAN single point (6 atoms, 75 k-points): 8 s on 4 vCPUs (AMD EPYC).", "Our DFT code, r²SCAN DFPT Γ-point phonons, permittivity and Born charges with their ground state (6 atoms, 300 k-points, 1,690-point k-mesh for the density and further k-points of its own for the field's response): 3.8 min on 16 vCPUs (AMD EPYC)."]}}